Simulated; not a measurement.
{"formula": "MnTiS3", "space_group": "R-3", "property": "magnetic ground state among collinear orders", "method": {"name": "r²SCAN", "program": "dft", "known_error": "On insulators without a U in our tests, it told rightly whether a magnet has a net moment or is an antiferromagnet in 124 of 135, missed measured ordered moments by 0.4 μB on average, and gave an order to 9 of 22 that really have none. Its competing phases and elements may have used one too. Put on one zero, their energies agreed within 0.13 meV per atom in nine of ten, but about one magnetic run in fifty ended in another state."}, "notes": ["The moments are spins alone, and a site's is that within a sphere whose radius is about 0.4 of its atom's shortest bond."], "caution": "Some of these results are doubtful; see the notes after them.", "values": {"magnetic_order": "antiferromagnetic", "kind_of_order_is_decided_in_this_method": true, "net_moment_μB_per_formula_unit": 0.0, "site_moments_μB": {"Mn": [4.12, -4.12]}, "list_of_orders": [{"order": "the ground state's order (spins opposed in all of the Mn–Mn pairs at 3.59 Å and all at 5.16 Å)", "energy_meV_per_magnetic_atom": -25}, {"order": "spins opposed in none of the Mn–Mn pairs at 3.59 Å and all at 5.16 Å", "energy_meV_per_magnetic_atom": -23}, {"order": "spins opposed in 1/3 of the Mn–Mn pairs at 3.59 Å and none at 5.16 Å", "energy_meV_per_magnetic_atom": -17.8}, {"order": "spins opposed in 2/3 of the Mn–Mn pairs at 3.59 Å and all at 5.16 Å", "energy_meV_per_magnetic_atom": -15.6}, {"order": "parallel spins", "energy_meV_per_magnetic_atom": 0}]}, "structure": {"cell": {"a": 6.135, "c": 17.016}, "sites": [["Mn", "6c", 0, 0, 0.153], ["Ti", "6c", 0, 0, 0.3417], ["S", "18f", -0.0126, 0.3104, 0.7482]], "relaxed_in": "r²SCAN", "starting_structure": "a calculated one from the Alexandria database"}, "ground_state": {"method": "r²SCAN", "program": "dft", "energy_above_hull_meV_per_atom": 37}, "notes_on_the_results": {"notes": ["By their coarse meshes of k-points, the list's energies can be several meV off.", "Spins are opposed in all of the Mn–Mn pairs at 3.57 Å. The spins form alternating (012) layers, 1.8 to 2.8 Å apart.", "This is the lowest state found from nine collinear starts. The list's distances and energies, per Mn, are from rougher runs with fewer k-points, on the structure relaxed from parallel spins. With the two compared states relaxed and with the full k-points, this state lies 30 meV per Mn below parallel spins. The list leaves out further states, from −12.5 up.", "Without a U, the gap in r²SCAN of a compound with moments on an open d shell can be several times too narrow."]}}